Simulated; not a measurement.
{"formula": "Ta3S4", "space_group": "C2/m", "property": "magnetic ground state among collinear orders", "method": {"name": "r²SCAN", "program": "dft", "known_error": "On metals with no moment on V to Ni or in an f shell in our tests, it told rightly whether a magnet has a net moment or is an antiferromagnet in 4 of 7, gave moments to 7 of 18 that have no magnetic order, and made weak magnets' moments several times too large. Its competing phases and elements may have used any of our builds. Put on one zero, their energies agreed within 0.13 meV per atom in nine of ten, but about one magnetic run in fifty ended in another state."}, "notes": ["The moments are spins alone, and a site's is that within a sphere whose radius is about 0.4 of its atom's shortest bond.", "A label such as Ta1 counts that element's sites, in the structure's order.", "The values with spin–orbit coupling rest on a further run, with no atom moved and the spins started along c. All the others leave it out.", "The magnetic orders were compared without spin–orbit coupling, which is strong on Ta, and can change which is lowest."], "caution": "Some of these results are doubtful; see the notes after them.", "structure": {"cell": {"a": 13.498, "b": 3.268, "c": 6.051, "beta": 113.87}, "sites": [["Ta", "2a", 0, 0, 0], ["Ta", "4i", 0.2586, 0, 0.3195], ["S", "4i", 0.1053, 0, 0.4416], ["S", "4i", 0.3622, 0, 0.0263]], "relaxed_in": "r²SCAN", "starting_structure": "a calculated one from the Alexandria database"}, "values": {"magnetic_order": "antiferromagnetic", "kind_of_order_is_decided_in_this_method": true, "net_moment_μB_per_formula_unit": 0.0, "site_moments_μB": {"Ta1": [0.38, -0.38]}, "with_spin_orbit": {"sizes_of_spin_moments_μB": {"Ta": {"from": 0.0, "to": 0.36}}}, "without_it_on_the_same_k_points": {"sizes_of_spin_moments_μB": {"Ta": {"from": 0.0, "to": 0.4}}}, "list_of_orders": [{"order": "the ground state's order (spins opposed in all of the Ta1–Ta1 pairs at 3.25 Å and none at 6.05 Å)", "energy_meV_per_magnetic_atom": -9.4}, {"order": "spins opposed in all of the Ta1–Ta1 pairs at 3.25 Å and all at 6.05 Å", "energy_meV_per_magnetic_atom": -8.9}, {"order": "spins opposed in all of the Ta1–Ta1 pairs at 3.25 Å and half at 6.05 Å", "energy_meV_per_magnetic_atom": -8.6}, {"order": "no moments", "energy_meV_per_magnetic_atom": 0}]}, "ground_state": {"method": "r²SCAN", "program": "dft", "energy_above_hull_meV_per_atom": 85}, "notes_on_the_results": {"notes": ["By their coarse meshes of k-points, the list's energies can be several meV off.", "Another structure of this formula, one built by analogy with a form of Nb₃S₄, in space group P6_3/m, lies 62 meV per atom below the crystal.", "Spins are opposed in all of the Ta1–Ta1 pairs at 3.27 Å. The spins form alternating (110) layers, 3.2 Å apart. Only some starts reach its moments, and DFT often gives such a metal moments that the real one lacks, so this one's may not be real.", "This is the lowest state found from ten collinear starts. The list's distances and energies, per magnetic atom, are from rougher runs with fewer k-points, on the structure relaxed from parallel spins. With the two compared states relaxed and with the full k-points, this state lies 8.6 meV per magnetic atom below the state without moments. The atoms that count as magnetic here are 1/3 of the Ta."]}}